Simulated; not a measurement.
{"material": "amorphous SiO₂/largely crystalline HfO₂ with an oxide layer of 75% Y and 25% La", "family": "dipole layers between amorphous silica and largely crystalline hafnia", "design": {"dopant": "Y", "codopant": "La", "share": 25}, "added_cations_1e14_per_cm2": {"La": 1.81, "Y": 5.44}, "method": "Learned potentials made this structure. NEP89 quenched the two films, and PET-MAD relaxed them, and then, with every mass set to 25 u, melted the middle of the stack at 5000 K, held it at 3200 K for 4.5 ps, cooled it to 1400 K in 9 ps and then to 100 K, and relaxed it. r²SCAN at 500 eV (PAW, Γ point, dipole correction) then relaxed it for up to 12 steps, towards 0.12 eV/Å. Atoms tagged 0 stayed where the potentials put them, and those tagged 2 moved as one body. The undoped stacks' and crystalline oxides' values were calculated beforehand in the DFT code, with the same PAW files. A threshold shift is the vacuum step of a blank, which is the same stack with a layer of HfO₂, less this stack's.", "check_against_measurements": "This method missed its check: for six elements, differences between mean shifts were 0.32 V off, where 0.25 was allowed and predicting no change gives 0.44. That supports a large change's direction, and not its size. The other quantities are unchecked. Measured with Y alone, in other stacks: −0.14 V for 0.1 nm of its oxide, and −0.22 V for 0.7 nm (Zheng et al., IEEE Transactions on Electron Devices, 2022).", "limits": "There is no silicon channel, gate metal or fixed charge, and the layer was put at the interface by hand. The potentials have no explicit long-range electrostatics. PET-MAD's energies favour large dipoles more than r²SCAN's do, so it probably exaggerates differences between layers. The slab's free faces can set its gap. The melt's height is fixed by an assumed volume for each oxide, which the added thickness mostly repeats.", "note": "This is one small glass. Its step scatters from glass to glass by 0.6 to 1.2 V, depending on the layer, so only the mean of many is a prediction. A state's shares are as the DFT code divides it among the atoms, and another division would give other shares.", "zero_of_the_shifts": "The blank only adds HfO₂ to HfO₂, which should shift nothing, yet its vacuum step lies 0.26 ± 0.05 V from that of the stack with no layer, for an unknown cause. So the zero of these shifts is unsure by about that much, and those from the blank were mostly more negative than the measured ones.", "threshold_shift_of_all_cells_V": {"mean": -0.357, "standard_error": 0.072, "cells": 128, "mean_from_the_stack_with_no_layer": -0.092}, "r2SCAN": {"vacuum_step_hafnia_less_silica_eV": 0.647, "slab_gap_eV": 3.398, "highest_filled_state_shares": {"O": 0.96, "Si": 0.0, "Hf": 0.04, "La": 0.0, "Y": 0.0}, "lowest_empty_state_shares": {"O": 0.66, "Si": 0.22, "Hf": 0.0, "La": 0.11, "Y": 0.01}, "threshold_shift_V": -2.069, "largest_force_left_eV_per_angstrom": 0.114, "dopants": {"La": {"effective_coordination_number": 3.73, "oxygen_bond_angstrom": 2.277, "share_of_its_oxygens_on_Si": 0.88, "share_of_its_oxygens_on_Hf": 0.12}, "Y": {"effective_coordination_number": 5.35, "oxygen_bond_angstrom": 2.271, "share_of_its_oxygens_on_Si": 0.54, "share_of_its_oxygens_on_Hf": 0.62}}, "Si_O_Si_bridges": 38, "oxygens_on_one_Si": 20, "O_O_bonds": 0}, "structure_from_the_learned_potentials": {"cell_angstrom": [10.5, 10.5, 29.0], "elements": "O O Si O O O O O O Si Si O Si Si Si O O O Si O O O Si O O O Si Si O O Si O O O Si O Si O O Si O O O O O Si O Si O Si Si O O Si Si Si O O O O O Si O O O O Si Si O O O O Hf Hf O Hf O O Hf O Hf O O Hf Hf O Hf O Hf O O O O O O Hf O O O O O Hf O Hf O O Hf Hf O O Hf O O O O O O O O O Hf O O O O Hf O O Hf Hf Hf O O Hf O Hf Hf O O O O O Hf O O O O O La La Y O O Y Y O Y O O Y Y O O O", "tags": "10000100011111010100010000011110100100011101110110011100100100010010101011121212111122212122221111112211112121212221212212112212111122222222112211111111111111111111", "positions_angstrom": [[5.383, 4.344, 10.058], [2.27, 1.735, 8.258], [4.449, 5.534, 6.06], [8.019, 7.15, 5.068], [8.524, 3.012, 6.292], [1.089, 4.05, 10.002], [5.318, 6.712, 5.32], [0.569, 9.319, 8.508], [6.514, 10.289, 7.558], [2.749, 0.747, 9.472], [1.181, 0.775, 12.115], [5.993, 8.47, 9.692], [10.202, 6.115, 11.82], [8.191, 5.521, 16.152], [6.81, 8.898, 8.376], [5.631, 2.815, 14.948], [5.598, 1.404, 5.695], [8.346, 9.096, 9.04], [6.651, 0.181, 5.96], [6.735, 7.722, 7.266], [9.37, 0.597, 7.712], [3.892, 4.402, 12.302], [8.494, 4.187, 7.405], [1.124, 5.967, 8.183], [9.398, 8.479, 6.759], [2.342, 7.92, 7.037], [1.857, 1.486, 6.67], [9.99, 3.813, 10.016], [4.122, 1.108, 10.276], [9.467, 7.451, 12.275], [6.998, 3.359, 14.254], [7.057, 4.287, 8.105], [8.222, 10.061, 14.143], [2.818, 5.676, 5.966], [5.484, 4.293, 8.45], [1.757, 2.164, 12.749], [4.62, 2.615, 6.193], [8.17, 0.663, 5.523], [8.886, 5.684, 6.989], [5.6, 8.124, 11.256], [1.71, 9.89, 12.689], [4.454, 9.243, 11.632], [1.88, 10.378, 6.438], [10.116, 0.898, 12.554], [6.865, 3.576, 12.679], [1.604, 5.57, 9.708], [4.791, 5.529, 7.656], [3.328, 4.201, 18.553], [6.734, 8.299, 12.385], [1.972, 9.331, 7.672], [1.638, 6.504, 6.717], [9.365, 2.595, 10.821], [1.288, 2.15, 18.603], [4.294, 5.233, 11.035], [9.27, 1.555, 6.388], [6.573, 7.714, 5.646], [0.97, 6.541, 10.834], [0.367, 1.914, 6.111], [4.869, 4.063, 5.461], [6.492, 0.495, 11.251], [4.868, 2.918, 7.794], [9.285, 6.987, 6.106], [3.149, 9.836, 8.664], [7.202, 4.8, 15.045], [9.59, 3.572, 8.433], [6.321, 9.27, 5.173], [4.894, 0.338, 11.521], [9.541, 9.507, 8.015], [1.499, 0.73, 10.492], [3.066, 2.214, 5.873], [3.193, 5.568, 9.887], [0.346, 6.641, 5.715], [4.812, 6.987, 19.414], [8.256, 5.268, 19.508], [7.881, 1.802, 17.302], [3.089, 0.718, 22.395], [6.598, 0.726, 20.325], [8.339, 9.809, 21.916], [5.169, 9.537, 17.364], [6.588, 7.404, 23.929], [1.88, 2.016, 16.563], [3.618, 3.316, 19.861], [10.287, 5.523, 20.296], [4.898, 1.73, 19.832], [10.089, 5.965, 22.406], [3.085, 4.591, 23.88], [8.342, 3.3, 23.502], [3.525, 3.267, 17.224], [4.84, 8.552, 23.5], [5.006, 0.947, 17.969], [1.34, 7.081, 22.114], [4.838, 1.836, 22.109], [4.839, 7.083, 22.111], [3.087, 9.842, 23.863], [0.945, 8.72, 19.094], [8.194, 1.535, 19.342], [4.413, 0.924, 12.925], [1.913, 0.045, 17.48], [3.001, 1.097, 15.249], [9.041, 6.936, 18.738], [10.087, 7.403, 23.929], [3.089, 5.964, 22.406], [10.24, 1.23, 20.307], [0.633, 3.382, 20.056], [8.734, 10.196, 18.831], [3.826, 8.353, 18.248], [6.588, 5.968, 22.403], [1.35, 0.188, 19.495], [10.093, 2.151, 23.923], [3.108, 0.644, 20.257], [8.339, 8.555, 23.501], [2.984, 6.561, 20.243], [8.344, 4.56, 21.923], [1.343, 1.835, 22.104], [1.334, 9.807, 21.916], [6.447, 2.996, 19.277], [6.591, 9.847, 23.872], [4.437, 5.385, 18.28], [4.844, 9.808, 21.917], [10.094, 4.593, 23.88], [1.164, 6.714, 19.342], [3.089, 2.148, 23.929], [8.281, 2.388, 14.569], [9.707, 5.135, 15.815], [4.834, 4.557, 21.924], [4.838, 3.3, 23.504], [1.754, 3.694, 15.125], [6.589, 4.594, 23.874], [8.272, 8.568, 17.885], [8.724, 0.638, 15.81], [1.168, 8.765, 16.886], [9.247, 3.405, 19.424], [8.338, 7.084, 22.112], [10.091, 0.716, 22.396], [6.589, 2.154, 23.925], [1.339, 8.551, 23.501], [6.589, 0.718, 22.398], [3.091, 7.401, 23.932], [10.088, 9.845, 23.871], [8.34, 1.835, 22.11], [1.166, 6.771, 17.335], [7.145, 9.769, 16.533], [1.342, 3.3, 23.502], [1.339, 4.556, 21.921], [0.19, 5.2, 13.1], [6.32, 8.263, 18.519], [6.547, 6.045, 20.218], [1.752, 4.68, 18.796], [8.79, 9.586, 11.941], [7.139, 2.637, 10.766], [6.892, 8.466, 14.671], [7.89, 7.122, 16.1], [1.881, 8.139, 15.149], [10.437, 2.927, 13.819], [3.604, 2.809, 13.799], [0.06, 1.556, 15.699], [6.064, 3.16, 17.165], [9.321, 5.152, 10.737], [9.802, 9.323, 16.52], [1.083, 5.856, 15.208], [3.222, 9.733, 14.126], [5.02, 6.635, 11.366], [7.612, 4.89, 17.565], [4.894, 8.973, 15.434]]}, "structure_after_r2SCAN": {"cell_angstrom": [10.5, 10.5, 29.0], "elements": "O O Si O O O O O O Si Si O Si Si Si O O O Si O O O Si O O O Si Si O O Si O O O Si O Si O O Si O O O O O Si O Si O Si Si O O Si Si Si O O O O O Si O O O O Si Si O O O O Hf Hf O Hf O O Hf O Hf O O Hf Hf O Hf O Hf O O O O O O Hf O O O O O Hf O Hf O O Hf Hf O O Hf O O O O O O O O O Hf O O O O Hf O O Hf Hf Hf O O Hf O Hf Hf O O O O O Hf O O O O O La La Y O O Y Y O Y O O Y Y O O O", "tags": "10000100011111010100010000011110100100011101110110011100100100010010101011121212111122212122221111112211112121212221212212112212111122222222112211111111111111111111", "positions_angstrom": [[5.368, 4.307, 10.052], [2.27, 1.735, 8.258], [4.449, 5.534, 6.06], [8.019, 7.15, 5.068], [8.524, 3.012, 6.292], [1.095, 4.022, 9.978], [5.318, 6.712, 5.32], [0.569, 9.319, 8.508], [6.514, 10.289, 7.558], [2.761, 0.744, 9.462], [1.185, 0.692, 12.06], [5.964, 8.4, 9.63], [10.193, 6.008, 11.816], [8.234, 5.28, 16.013], [6.81, 8.898, 8.376], [5.63, 2.585, 14.856], [5.598, 1.404, 5.695], [8.343, 9.093, 9.035], [6.651, 0.181, 5.96], [6.735, 7.722, 7.266], [9.37, 0.597, 7.712], [3.849, 4.354, 12.301], [8.494, 4.187, 7.405], [1.124, 5.967, 8.183], [9.398, 8.479, 6.759], [2.342, 7.92, 7.037], [1.857, 1.486, 6.67], [10.004, 3.764, 10.012], [4.143, 1.099, 10.238], [9.432, 7.29, 12.363], [6.984, 3.132, 14.157], [7.057, 4.287, 8.105], [8.242, 9.873, 14.044], [2.818, 5.676, 5.966], [5.484, 4.293, 8.45], [1.765, 2.062, 12.694], [4.62, 2.615, 6.193], [8.17, 0.663, 5.523], [8.886, 5.684, 6.989], [5.588, 8.056, 11.194], [1.684, 9.776, 12.582], [4.447, 9.183, 11.542], [1.88, 10.378, 6.438], [10.118, 0.814, 12.482], [6.801, 3.438, 12.597], [1.593, 5.549, 9.708], [4.791, 5.529, 7.656], [3.341, 3.976, 18.371], [6.757, 8.222, 12.266], [1.972, 9.331, 7.672], [1.638, 6.504, 6.717], [9.389, 2.516, 10.765], [1.318, 1.917, 18.456], [4.272, 5.172, 11.035], [9.27, 1.555, 6.388], [6.573, 7.714, 5.646], [0.931, 6.513, 10.82], [0.367, 1.914, 6.111], [4.869, 4.063, 5.461], [6.506, 0.41, 11.125], [4.868, 2.918, 7.794], [9.285, 6.987, 6.106], [3.149, 9.836, 8.664], [7.18, 4.567, 14.964], [9.59, 3.572, 8.433], [6.321, 9.27, 5.173], [4.92, 0.274, 11.452], [9.541, 9.507, 8.015], [1.497, 0.694, 10.441], [3.066, 2.214, 5.873], [3.181, 5.538, 9.882], [0.346, 6.641, 5.715], [4.828, 6.763, 19.252], [8.283, 5.046, 19.371], [7.827, 1.63, 17.13], [3.088, 0.472, 22.187], [6.609, 0.465, 20.112], [8.338, 9.563, 21.708], [5.18, 9.304, 17.178], [6.586, 7.158, 23.722], [1.88, 1.784, 16.441], [3.628, 3.061, 19.653], [10.302, 5.268, 20.112], [4.899, 1.469, 19.642], [10.087, 5.719, 22.198], [3.084, 4.345, 23.672], [8.341, 3.055, 23.295], [3.534, 3.066, 17.026], [4.839, 8.306, 23.293], [4.977, 0.7, 17.784], [1.339, 6.835, 21.906], [4.836, 1.59, 21.902], [4.838, 6.838, 21.904], [3.085, 9.596, 23.655], [0.963, 8.482, 18.909], [8.19, 1.332, 19.161], [4.45, 0.834, 12.855], [1.908, -0.183, 17.32], [2.992, 0.881, 15.102], [9.084, 6.733, 18.61], [10.086, 7.158, 23.721], [3.088, 5.718, 22.199], [10.226, 0.991, 20.118], [0.639, 3.154, 19.878], [8.803, 10.05, 18.511], [3.842, 8.089, 18.025], [6.587, 5.722, 22.196], [1.344, -0.054, 19.33], [10.091, 1.905, 23.715], [3.113, 0.386, 20.062], [8.338, 8.309, 23.293], [2.99, 6.336, 20.038], [8.343, 4.314, 21.716], [1.342, 1.589, 21.896], [1.333, 9.561, 21.708], [6.456, 2.76, 19.132], [6.59, 9.601, 23.665], [4.483, 5.137, 18.122], [4.843, 9.562, 21.709], [10.092, 4.347, 23.673], [1.156, 6.481, 19.159], [3.088, 1.902, 23.722], [8.269, 2.166, 14.418], [9.722, 4.836, 15.61], [4.833, 4.311, 21.716], [4.837, 3.054, 23.297], [1.752, 3.5, 15.043], [6.588, 4.348, 23.667], [8.287, 8.331, 17.733], [8.729, 0.42, 15.747], [1.183, 8.544, 16.716], [9.263, 3.178, 19.228], [8.336, 6.838, 21.904], [10.09, 0.47, 22.189], [6.588, 1.908, 23.718], [1.338, 8.305, 23.293], [6.588, 0.472, 22.19], [3.09, 7.155, 23.724], [10.087, 9.599, 23.664], [8.339, 1.589, 21.902], [1.154, 6.545, 17.15], [7.154, 9.52, 16.374], [1.34, 3.054, 23.294], [1.338, 4.31, 21.713], [0.24, 5.032, 13.002], [6.34, 8.06, 18.365], [6.556, 5.824, 20.024], [1.768, 4.456, 18.619], [8.875, 9.452, 11.932], [7.157, 2.557, 10.691], [6.941, 8.233, 14.54], [7.957, 6.885, 15.969], [1.934, 7.934, 14.989], [10.412, 2.794, 13.796], [3.603, 2.674, 13.77], [0.043, 1.376, 15.613], [6.047, 3.042, 17.044], [9.309, 5.087, 10.712], [9.823, 9.067, 16.317], [1.125, 5.656, 15.087], [3.256, 9.545, 13.978], [4.997, 6.577, 11.351], [7.673, 4.685, 17.438], [4.929, 8.733, 15.237]]}, "run_times": ["melt and quench of 2 cells with the learned potential PET-MAD, 64 runs (164 atoms): 2,254 to 5,238 s each on 4 vCPUs (AMD EPYC, Intel Xeon).", "r²SCAN relaxation, 128 runs (164 atoms): 128 to 759 s each on 16 vCPUs (AMD EPYC, Intel Xeon).", "HSE06 single point, 4 runs (164 atoms): 476 to 512 s each on 16 vCPUs (AMD EPYC)."]}